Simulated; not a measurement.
{"material": "amorphous Si₇₁P₁₈Ge₁₁ oxide", "nominal_atomic_percent": {"Ge": 3.56, "O": 67.64, "P": 5.83, "Si": 22.98}, "how_its_cells_were_made": "The learned potential PET-MAD-S 1.6 cooled 6 melts of about 101 atoms (starting temperature 4100 to 4500 K) at 89 to 99 K/ps, with its pressure corrected to DFT's, to 45% of their starting temperature, and then to 300 K in a few ps. VASP, in r²SCAN+rVV10 without spin, then relaxed each glass's atoms and volume at 0 K. Springs kept the hot anions from pairing. So fast a quench leaves more disorder than a real glass has, and the composition may really crystallise or unmix.", "cell": "Number 2 of 6. One cell's values scatter about the glass's.", "atoms_in_the_cell": {"Ge": 4, "O": 69, "P": 6, "Si": 23}, "structure": {"method": "A learned potential's quench, last relaxed in r²SCAN+rVV10 by our DFT code.", "cubic_cell_side_angstrom": 11.316, "positions_angstrom": {"Ge": [[6.71, 4.84, 7.44], [2.13, 8.54, 3.69], [9.26, 4.98, 3.77], [1.44, 8.94, 9.58]], "O": [[4.23, 7.74, 8.67], [2.96, 10.7, 1.18], [4.0, 0.19, 3.6], [10.95, 7.72, 5.23], [3.84, 3.95, 0.21], [6.19, 1.86, 3.61], [10.48, 2.33, 1.48], [0.63, 3.7, 8.3], [1.59, 7.68, 10.62], [3.92, 9.72, 6.73], [7.96, 6.27, 3.81], [6.44, 7.46, 5.41], [6.59, 9.72, 4.02], [8.89, 1.47, 3.3], [2.47, 4.1, 6.38], [9.47, 2.53, 8.04], [3.69, 8.89, 3.01], [7.53, 0.68, 7.91], [3.9, 2.57, 4.71], [0.97, 5.65, 4.42], [10.46, 10.03, 2.1], [0.39, 1.11, 7.91], [8.7, 8.59, 4.92], [5.09, 5.48, 7.39], [11.27, 0.93, 3.38], [2.67, 5.52, 8.52], [7.5, 6.74, 11.03], [3.0, 1.57, 7.13], [9.5, 0.32, 0.14], [9.26, 9.07, 11.25], [1.16, 7.42, 2.76], [10.53, 10.16, 4.77], [0.69, 0.4, 0.5], [10.52, 3.36, 3.75], [7.47, 2.08, 1.3], [6.48, 4.12, 0.04], [5.85, 10.08, 8.88], [5.36, 1.8, 11.08], [1.41, 4.97, 1.99], [2.2, 8.34, 5.44], [1.57, 10.63, 6.36], [7.95, 10.43, 1.84], [6.8, 7.73, 8.69], [9.33, 7.56, 9.32], [7.89, 5.42, 8.63], [6.85, 3.13, 7.68], [4.97, 5.59, 9.87], [1.42, 10.11, 3.41], [2.81, 1.57, 11.04], [9.97, 9.23, 7.03], [5.46, 5.58, 4.01], [7.24, 5.12, 5.81], [6.78, 8.11, 1.89], [0.61, 5.93, 6.99], [4.08, 2.21, 2.05], [7.78, 2.23, 10.02], [2.16, 10.54, 9.92], [10.44, 5.91, 2.74], [10.95, 9.55, 9.47], [8.48, 9.93, 9.08], [7.13, 9.76, 6.63], [5.25, 6.19, 1.03], [5.42, 10.39, 1.77], [9.88, 5.27, 5.41], [1.78, 8.67, 7.82], [5.51, 8.43, 10.89], [10.91, 2.22, 10.19], [8.0, 3.86, 3.19], [1.34, 1.84, 5.47]], "P": [[10.3, 2.08, 3.01], [2.5, 9.37, 6.64], [9.56, 9.04, 9.71], [0.72, 5.88, 2.87], [6.67, 6.06, 4.66], [10.04, 8.93, 5.61]], "Si": [[7.93, 2.16, 8.41], [4.56, 1.72, 3.51], [3.99, 2.36, 0.45], [2.19, 0.09, 11.27], [7.86, 6.79, 9.46], [5.5, 8.55, 9.28], [6.79, 2.54, 11.23], [5.08, 4.95, 0.02], [11.23, 10.61, 3.38], [1.54, 0.87, 6.8], [9.3, 10.3, 1.02], [1.6, 4.78, 7.57], [6.68, 9.64, 2.41], [10.75, 1.34, 0.18], [11.23, 6.13, 5.57], [7.14, 8.91, 5.29], [7.22, 10.44, 8.09], [4.17, 6.1, 8.59], [2.77, 2.61, 5.85], [7.54, 2.36, 2.87], [11.0, 2.42, 8.58], [3.94, 10.39, 2.41], [6.25, 7.37, 0.57]]}}, "density": {"method": "The volume that VASP's r²SCAN+rVV10 gave after the learned potential's quench.", "known_error": "It was 4% from the measured density (root mean square) in 45 oxide glasses and dense films.", "g_per_cm3": 2.55}, "thermal_conductivity": {"method": "Calculated by the harmonic theory of Allen and Feldman, in r²SCAN+rVV10 without spin, by our plane-wave PAW DFT code. That relaxed the cell's atoms again at its volume, to 0.003 eV/Å, and found its force constants by perturbation theory, at 500 eV and Γ. They were interpolated to 4×4×4 wavevectors, with the long-ranged forces of the Born charges. A mode's diffusivity sums its couplings to the others by the heat flux, and we gave that sum's delta function a Gaussian's standard deviation of 1.5 meV, which is four spacings of the lower half of the modes. The modes have Bose–Einstein statistics, and the structure is frozen at every temperature. Anharmonicity, the long free paths of sound waves, any electrons' heat and a film's interfaces are left out.", "known_error": "It usually reads low, and it failed its check on films. For about 55 bulk oxide glasses at room temperature, it gave a median 0.8 of the measured value, and 0.65 to 1.1 for eight in ten. About a quarter of those were measured as diffusivities, which we multiplied by our own heat capacities. For 19 oxide and nitride films the median was 0.8 too, but that range was 0.5 to 1.6, and it predicted the changes between one laboratory's films no better than assuming none. In–Zn and In–Ga–Zn oxides read 0.45 to 0.75, and no oxide of Hf or Zr could be checked. Other temperatures are nearly unchecked, and the cold values can be much lower still, as Si₃N₄'s was at 100 K.", "at_300_k_w_per_m_k": 0.737, "along_x_y_and_z_at_300_k_w_per_m_k": [0.717, 0.749, 0.745], "by_temperature_w_per_m_k": {"100 K": 0.386, "150 K": 0.523, "200 K": 0.618, "250 K": 0.685, "300 K": 0.737, "400 K": 0.808, "500 K": 0.854, "600 K": 0.884}}, "dielectric_response": {"method": "Perturbation theory in r²SCAN+rVV10 by our DFT code, on a shifted 2×2×2 mesh, with the ions' part from the harmonic modes at Γ. One soft mode can dominate that part in a cell.", "known_error": "These weren't themselves checked against measurements. In 356 oxide cells both constants were a median 2% above those of a method in VASP, whose static constant erred by about 25% against measured oxides. That one was 1.6 to 1.8 times too high for five of nine films with much La or Zr, and only 0.4 to 0.6 of the four highest measured constants, those of Nb₂O₅, SrTa₂O₆, LaLuO₃ and a bismuth borate.", "electronic_dielectric_constant": 2.29, "static_dielectric_constant": 4.33, "mean_born_charges_e": {"Ge": 3.28, "O": -1.57, "P": 3.45, "Si": 3.25}}, "run_times": ["r²SCAN+rVV10 relaxation, perturbation theory with a field and Allen–Feldman sums in our DFT code (102 atoms): 468 s on 16 vCPUs (AMD EPYC)."]}